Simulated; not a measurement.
{"formula": "Sr6PdAu", "space_group": "R-3", "property": "relaxed structure and formation energy", "method": {"name": "r²SCAN", "program": "dft", "known_error": "On alloys and other crystals with few anions or none in our tests, it missed measured formation enthalpies by 0.05 eV per atom and volumes by 1.5% on average. Its competing phases and elements may have used any of our builds. Put on one zero, their energies agreed within 0.13 meV per atom in nine of ten, but about one magnetic run in fifty ended in another state."}, "notes": ["A learned potential took the relaxation's first steps, and DFT finished it. No distortion of lower symmetry was looked for, except any that an order of spins or orbitals brings, so the crystal may be unstable against one.", "The values with spin–orbit coupling rest on a further run, with no atom moved and the spins started along c. All the others leave it out.", "The hull is built from a list of measured and predicted phases of these elements, in the same method. Most of those were relaxed by a learned potential and then loosely by DFT, which in a few left the potential's cell as it was.", "In our tests the cohesive energies of 22 transition metals missed by 0.4 eV per atom on average, and a compound carries its elements' errors in proportion.", "The states at the Fermi level are averaged over about 0.1 eV.", "The formation energy is relative to fcc Sr (ferromagnetic in r²SCAN, unlike the real metal; the moments lower that metal by about 8 meV per Sr atom), fcc Pd (ferromagnetic in r²SCAN, unlike the real metal; the moments lower that metal by about 10 meV per Pd atom) and fcc Au.", "Our list of phases has no other structure of this formula, so none was compared."], "caution": "Some of these results are doubtful; see the notes after them.", "structure": {"cell": {"a": 7.555, "c": 21.745}, "sites": [["Sr", "18f", 0.0055, 0.3286, 0.0821], ["Pd", "3a", 0, 0, 0], ["Au", "3b", 0, 0, 0.5]], "relaxed_in": "r²SCAN", "before_relaxation": {"source": "a calculated one from the Alexandria database", "space_group": "R-3", "cell": {"a": 7.543, "c": 21.719}, "sites": [["Sr", "18f", 0.0015, 0.3283, 0.0819], ["Pd", "3a", 0, 0, 0], ["Au", "3b", 0, 0, 0.5]]}}, "values": {"formation_energy_eV_per_atom": -0.402, "energy_above_hull_meV_per_atom": 4, "cohesive_energy_eV_per_atom": 2.69, "band_gap_eV": 0.0, "states_at_fermi_level_per_eV_per_atom": 0.64, "unenhanced_sommerfeld_coefficient_mJ_per_K2_per_mol_of_atoms": 1.52, "density_g_per_cm3": 3.84, "volume_Å3_per_atom": 44.78, "magnetic_order": "ferromagnetic", "kind_of_order_is_decided_in_this_method": false, "net_moment_μB_per_formula_unit": 0.29, "formation_energy_with_spin_orbit_eV_per_atom": -0.401, "band_gap_with_spin_orbit_eV": 0.0, "dimensions_of_bonding": 3, "is_polar": false, "nearest_neighbours_Å": {"Sr–Pd": 3.04, "Sr–Au": 3.12}, "neighbours": {"Sr": "1 Pd at 3.04 Å and 1 Au at 3.12 Å (Pd–Sr–Au 134°)", "Pd": "6 Sr at 3.04 Å [octahedron]", "Au": "6 Sr at 3.12 Å [octahedron]"}, "lowest_mixture_of_other_formulas": [{"formula": "Sr5Au2", "space_group": "C2/c", "share_of_atoms": 0.438, "formation_energy_eV_per_atom": -0.513, "structure_is_by_analogy": true}, {"formula": "Sr4Pd", "space_group": "I4/mmm", "share_of_atoms": 0.438, "formation_energy_eV_per_atom": -0.294, "structure_is_from": "OQMD"}, {"formula": "Sr7Pd3", "space_group": "Pnma", "share_of_atoms": 0.125, "formation_energy_eV_per_atom": -0.425, "structure_is_by_analogy": true}], "energy_above_that_mixture_meV_per_atom": 4}, "notes_on_the_results": {"notes": ["The relaxed crystal is itself among the listed phases, one from Alexandria.", "The magnetic order is undecided, since no order with opposed spins was tried. DFT often gives a metal weak moments that the real one lacks, so this one's may not be real.", "Its states at the Fermi level have no value with spin–orbit coupling, since the ground state and the further runs with it and without it don't all have the same net moment, which may or may not be the coupling's doing."]}, "run_times": {"relaxation_and_ground_state": ["The learned potential PET-MAD, first guess at the structure, which DFT may not use (8 atoms): 13 s on 4 vCPUs (AMD EPYC).", "r²SCAN single point, 4 runs (8 atoms): from 8 s (100 k-points, light settings) to 30 s (100 k-points, spin-polarised, light settings) on 4 vCPUs (AMD EPYC), summing to 77 s.", "r²SCAN relaxation, 3 runs (8 atoms): from 17 s (320 k-points, 4 steps) to 82 s (320 k-points, spin-polarised, 4 steps) on 16 vCPUs (AMD EPYC), summing to 2.2 min.", "r²SCAN single point with band energies (8 atoms, 320 k-points, bands at 138 k-points, spin-polarised): 58 s on 16 vCPUs (AMD EPYC).", "r²SCAN single point with density of states (8 atoms, 4×4×4 k-mesh, 8×8×8 k-mesh for the density of states, spin-polarised): 21 s on 16 vCPUs (AMD EPYC).", "r²SCAN+SOC single point with density of states (8 atoms, 4×4×4 k-mesh, 8×8×8 k-mesh for the density of states): 67 s on 16 vCPUs (AMD EPYC).", "Together these used 81 vCPU-minutes."]}}